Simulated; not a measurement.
{"formula": "Na3CeF8", "space_group": "Pm-3m", "property": "plasma frequency and Fermi velocity", "method": {"name": "r²SCAN", "program": "The DFT code and BoltzTraP2 26.3.1", "known_error": "In our tests on 28 metals, its plasma frequencies missed the measured ones by 13% in the median and were mostly too high, most of all in the magnets Fe and FeSn, at 1.7 and 2.6 times the measured."}, "notes": ["BoltzTraP2 interpolated the bands from 60 irreducible k-points. The sums over the Fermi surface are at 300 K, without spin–orbit coupling. The plasma frequency is Drude's, unscreened. All electrons are taken to have one mean free path λ, which isn't calculated. Correlations that make electrons heavier are left out.", "These are the figures of the magnetic order that is given, and can change much with that order.", "Where Ce's 4f states lie at the Fermi level, their correlation can make the real velocity and plasma frequency far lower.", "The remaining notes are on the crystal's structure and ground state.", "r²SCAN leaves the 4f electron of trivalent Ce at the Fermi level, which can make an insulator a metal. A partly filled 4f shell has several states in r²SCAN, and a calculation can end in one that is up to 0.1 eV per atom above the lowest.", "Without a U, r²SCAN can turn an insulating oxide or halide with moments into a metal.", "r²SCAN can give a metal moments that are too large, or that the real one lacks, and can choose the wrong order."], "caution": "The crystal's structure or ground state is in some doubt; see the notes after the results.", "structure": {"cell": {"a": 5.439}, "sites": [["Na", "3c", 0, 0.5, 0.5], ["Ce", "1a", 0, 0, 0], ["F", "8g", 0.2399, 0.2399, 0.2399]], "relaxed_in": "r²SCAN", "starting_structure": "a calculated one from the Alexandria database"}, "values": {"plasma_frequency_eV": 1.29, "rms_fermi_velocity_1e5_m_per_s": 1.14, "resistivity_times_mean_free_path_1e-16_ohm_m2": 35.5, "spin_polarisation_of_current_percent": -100}, "ground_state": {"method": "r²SCAN", "program": "dft", "energy_above_hull_meV_per_atom": 50, "magnetic_order": "ferromagnetic", "kind_of_order_is_decided_in_this_method": false}, "notes_on_the_results": {"notes": ["The mean plasma frequency is 0.01 eV for the majority spin and 1.29 eV for the minority spin, which add in squares. In these sums the two spins have 0.00 and 0.66 states per eV and atom. With one relaxation time, the current's spin polarisation is 100%, in favour of the minority spin.", "The remaining notes are on the crystal's structure and ground state.", "The magnetic order is undecided, since a rougher run with opposed spins, which are slight within the atomic spheres, ended near or below parallel spins and wasn't followed up.", "The ground state's Fermi level lies about 0.2 eV below a gap of about 2.9 eV, with 1 hole between them for every 12 atoms."]}, "run_times": {"this_property": ["r²SCAN single point with band energies, 3 runs (12 atoms, 9×9×9 k-mesh, spin-polarised): from 7 s (bands at 60 k-points) to 12 s (bands at 320 k-points) on 16 vCPUs (Intel Xeon), summing to 27 s.", "BoltzTraP2, band interpolation and Boltzmann transport, 2 runs (12 atoms, 16 bands): 4 s (28 irreducible k-points) and 5 s (60 irreducible k-points) on 4 vCPUs (AMD EPYC).", "Together these used 7.8 vCPU-minutes."]}}